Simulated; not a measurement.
{"formula": "NaV(SO4)2", "space_group": "C2/m", "property": "band gap", "method": {"name": "HSE06, without phonons or spin–orbit coupling", "program": "dft", "known_error": "In our tests on seven magnetic oxides of Ti or V, HSE06's gap was 0.9 to 2.2 eV wider than the measured one."}, "notes": ["Whether the gap is direct is judged in the zone of the magnetic cell, which is twice as large as the crystal's primitive cell and folds its bands.", "Excitations within a partly filled d shell can absorb light far below this gap.", "The remaining notes are on the crystal's structure and ground state.", "r²SCAN+U can choose the wrong magnetic order, or give one to a crystal that really has none."], "caution": "The crystal's structure or ground state is in some doubt; see the notes after the results.", "structure": {"cell": {"a": 8.081, "b": 5.177, "c": 7.074, "beta": 90.33}, "sites": [["Na", "2a", 0, 0, 0], ["V", "2c", 0, 0, 0.5], ["S", "4i", 0.3588, 0, 0.7214], ["O", "4i", 0.2427, 0, 0.5603], ["O", "4i", 0.2816, 0, 0.9041], ["O", "8j", 0.0313, 0.2667, 0.2965]], "relaxed_in": "r²SCAN+U (U = 1 eV on V)", "starting_structure": "a measured one from the Crystallography Open Database"}, "values": {"band_gap_eV": 3.21, "gap_type": "indirect, but nearly direct", "least_direct_gap_eV": 3.24, "sizes_of_the_largest_moments_within_atomic_spheres_μB": {"V": 1.57}}, "ground_state": {"method": "r²SCAN+U", "program": "dft", "energy_above_hull_meV_per_atom": 0, "band_gap_eV": 1.55, "magnetic_order": "antiferromagnetic", "kind_of_order_is_decided_in_this_method": false}, "notes_on_the_results": {"notes": ["The remaining notes are on the crystal's structure and ground state.", "The magnetic order is undecided, since the lowest states are too close to rank with confidence.", "The gap depends on the order: in r²SCAN+U and on the same k-points, another state, with a net moment of 2.0 μB per formula unit, has a gap that is 0.36 eV narrower."]}, "run_times": {"this_property": ["HSE06 single point (24 atoms, 32 k-points, spin-polarised): 51 s on 16 vCPUs (AMD EPYC)."]}}